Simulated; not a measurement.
{"formula": "SrNpIrO6", "space_group": "P-31c", "property": "effective masses", "method": {"name": "r²SCAN without spin–orbit coupling or phonons, as the bare bands' conductivity masses, averaged over each edge's carriers at 300 K", "program": "The DFT code and BoltzTraP2 26.3.1"}, "notes": ["A carrier's mass is the harmonic mean over directions.", "The distance to the next band is the least at one k-point, among the states within 0.1 eV of the edge.", "The masses are averaged over magnetic domains.", "The moments are held in their order, which a real crystal may have lost at 300 K. Another order, even of nearly the same energy, can halve or double a heavy mass.", "In reality an actinide's 5f bands are much changed by spin–orbit coupling and by correlation, which are left out, so the figures for any edge that is made of them are only a rough guide.", "The remaining notes are on the crystal's structure and ground state.", "A partly filled 5f shell has several states in r²SCAN, and a calculation can end in one that is up to 0.1 eV per atom above the lowest, with another gap and another ranking of the magnetic orders.", "The ground state's moments on neptunium are the spins alone, without the orbital moments that spin–orbit coupling brings. The real moments on neptunium, and their order, may be quite different, or they may vanish.", "r²SCAN puts the filled 5f levels of neptunium too high and the empty ones too low, so the real gap may be much wider than r²SCAN's, as it was by 1.5 to 2 eV in our tests of three dioxides.", "The magnetic orders were compared without spin–orbit coupling, which is strong on Ir, and can change which is lowest.", "r²SCAN can choose the wrong magnetic order, or give one to a crystal that really has none."], "caution": "Some of these results are doubtful; see the notes after them.", "structure": {"cell": {"a": 5.301, "c": 11.087}, "sites": [["Sr", "2b", 0, 0, 0], ["Np", "2c", "1/3", "2/3", 0.25], ["Ir", "2d", "2/3", "1/3", 0.25], ["O", "12i", 0.0124, 0.3654, 0.648]], "relaxed_in": "r²SCAN", "starting_structure": "a calculated one from the Alexandria database"}, "values": {"electron_mass_mₑ": 11, "electron_masses_by_direction_mₑ": {"in the ab plane": 15, "along c": 7.2}, "electron_density_of_states_mass_mₑ": 9.9, "effective_density_of_conduction_states_at_300_K_per_cm3": 7.8e+20, "distance_to_the_next_conduction_band_of_its_spin_eV": 0.0, "hole_mass_mₑ": 4.5, "hole_masses_by_direction_mₑ": {"in the ab plane": 4.6, "along c": 4.4}, "hole_density_of_states_mass_mₑ": 3.5, "effective_density_of_valence_states_at_300_K_per_cm3": 1.7e+20, "distance_to_the_next_valence_band_of_its_spin_eV": 0.02}, "ground_state": {"method": "r²SCAN", "program": "dft", "energy_above_hull_meV_per_atom": 106, "magnetic_order": "antiferromagnetic"}, "notes_on_the_results": {"notes": ["The gap of these bands, 0.45 eV, is well under HSE06's, 1.62, but HSE06 can overstate the gaps of such compounds, so either may be the nearer.", "The real crystal may be a metal, without these band edges.", "The magnetic cell is twice as large as the crystal's primitive cell. That folds the bands, so the next band can be the same one, brought from another wavevector.", "The remaining notes are on the crystal's structure and ground state.", "In its magnetic order, a distortion strains the crystal by up to 0.9% and shifts atoms by up to 0.05 Å, which is averaged out in the structure that is given.", "The ground state's band edges weren't searched for again with spin–orbit coupling, so its gap with that may be too wide."], "on_the_method": {"known_error": "We have no test on magnets or on bands as narrow as its electrons' and holes', whose masses depend strongly on the functional, and whose real carriers often hop as small polarons."}}, "run_times": {"this_property": ["r²SCAN single point with band energies, 5 runs (36 atoms, 72 k-points, spin-polarised): from 1.7 min (bands at 36 k-points) to 11 min (bands at 230 k-points) on 16 vCPUs (Intel Xeon), summing to 30 min.", "BoltzTraP2, band interpolation and Boltzmann transport (36 atoms, 20 bands, 300 irreducible k-points): 4 s on 4 vCPUs (AMD EPYC).", "Together these used 8.0 vCPU-hours."]}}